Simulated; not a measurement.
{"material": "amorphous La₀.₇Sc₀.₃O₁.₂₉N₀.₁₄ on GaN", "family": "amorphous insulators on GaN and silicon carbide", "design": {"channel": "GaN", "host": "La", "guest": "Sc", "share": 0.3, "nitrogen": 0.1}, "what": "one periodic stack of amorphous La₀.₇Sc₀.₃O₁.₂₉N₀.₁₄ and GaN(0001), with two interfaces", "formula": "Ga120La30Sc13H18N127O63", "method": "Quenched from the melt with the learned potential PET-MAD, and partly relaxed in r²SCAN with the channel's inner planes held. The barriers use this stack's line-up, HSE06 edges for the channel, and dielectric-dependent PBE0 edges for the vibrating glass. The channel is two mirrored halves, whose backs are capped with hydrogen and face each other across a gap.", "check_against_measurements": {"summary": "Barriers for holes were compared with 18 photoemission values from three groups, mostly of simple oxides on GaN. A change of insulator within one group's values was 0.63 eV off, against 1.03 eV for predicting no change, but among the metal oxides alone it was hardly better than predicting no change. Barriers for electrons failed the same check (1.6 eV off, no better than no change), and oxynitrides, the interface's own dipole and the other properties are unchecked.", "properties": {"barrier for holes": {"bar": "missed, with an error in a change of 0.63 eV, where 0.5 was allowed and predicting no change gives 1.03", "least_change_taken_as_resolved": "0.65 eV"}}, "failed": {"barrier for electrons": "an error in a change of 1.63 eV, against a bar of 0.50 and 1.60 for predicting no change"}}, "known_limit": "Against 12 measured cases on GaN and SiC, ten of this method's conduction edges were within about 0.8 eV, as often high as low. MgO's was about 3 eV too low, and that of an oxide of Al and Ti 1.5 eV too high. So a change in the barrier for electrons between insulators was no better than predicting none.", "caveats": ["By our own rule, a cell is partly crystallised if its cations' strongest Bragg peak is over half a perfect crystal's. Glassy ones have 0.15 to 0.4 of it, and some lie between.", "The hybrid's gaps of these glasses can miss those of real films by about 2 eV either way. Silica's is 9.9 eV against a measured 8.9 (Afanas'ev and Stesmans, 2000), and MgO's barriers on GaN are 2.3 eV for holes and 0.1 for electrons, against a measured 1.2 and 2.8 (Supardan and colleagues, 2019)."], "against_photoemission": "This very pair wasn't compared. In the check's La₂O₃ on GaN, the barrier for holes is 0.97 eV below one group's measured value. Nitrogen moves the valence edge, and this design may miss by another amount.", "quench_ps": 13.8, "partly_crystallised": false, "strongest_bragg_peak_of_the_cations": 0.41, "barriers_ev": {"electrons": 0.814, "holes": -0.032}, "r2scan_gap_at_one_k_point_ev": 1.926, "largest_force_left_ev_angstrom": 0.07, "structure_from_learned_potential": {"lattice_angstrom": [[9.567, 5.524, 0.0], [-9.567, 5.524, 0.0], [0.0, 0.0, 47.801]], "sites_fractional": [["Ga", 0.0013, 0.4854, 0.5924], ["Ga", 0.1605, 0.8338, 0.5898], ["Ga", 0.0016, 0.0035, 0.5865], ["Ga", 0.1894, 0.3336, 0.5865], ["Ga", 0.3382, 0.6712, 0.5893], ["Ga", 0.3344, 0.1838, 0.5851], ["Ga", 0.4838, 0.4789, 0.5849], ["Ga", 0.6653, 0.826, 0.5896], ["Ga", 0.5083, 0.0217, 0.5885], ["Ga", 0.6572, 0.3073, 0.5878], ["Ga", 0.8176, 0.6394, 0.5879], ["Ga", 0.838, 0.1638, 0.5786], ["N", 0.1644, 0.6653, 0.577], ["N", 0.3296, 0.0042, 0.5759], ["N", 0.1622, 0.1602, 0.5706], ["N", 0.3348, 0.5092, 0.5717], ["N", 0.5034, 0.8433, 0.5767], ["N", 0.5094, 0.3303, 0.5709], ["N", 0.6567, 0.6549, 0.575], ["N", 0.8299, 0.9914, 0.5734], ["N", 0.6745, 0.1619, 0.5692], ["N", 0.8317, 0.4805, 0.5754], ["N", 0.9879, 0.8238, 0.5759], ["N", 0.012, 0.3282, 0.5744], ["Ga", 0.1664, 0.6663, 0.5346], ["Ga", 0.3324, 0.0001, 0.5336], ["Ga", 0.1658, 0.1659, 0.5311], ["Ga", 0.3336, 0.5021, 0.5318], ["Ga", 0.5007, 0.8351, 0.5342], ["Ga", 0.5018, 0.3332, 0.5312], ["Ga", 0.6656, 0.6653, 0.5334], ["Ga", 0.8327, 0.9968, 0.5319], ["Ga", 0.6658, 0.1665, 0.53], ["Ga", 0.8332, 0.4964, 0.5339], ["Ga", 0.9986, 0.8316, 0.5338], ["Ga", 0.0038, 0.3358, 0.5325], ["N", 0.0, 0.5, 0.5192], ["N", 0.1667, 0.8333, 0.5192], ["N", 0.0, 0.0, 0.5192], ["N", 0.1667, 0.3333, 0.5192], ["N", 0.3333, 0.6667, 0.5192], ["N", 0.3333, 0.1667, 0.5192], ["N", 0.5, 0.5, 0.5192], ["N", 0.6667, 0.8333, 0.5192], ["N", 0.5, 0.0, 0.5192], ["N", 0.6667, 0.3333, 0.5192], ["N", 0.8333, 0.6667, 0.5192], ["N", 0.8333, 0.1667, 0.5192], ["Ga", 0.0, 0.5, 0.4783], ["Ga", 0.1667, 0.8333, 0.4783], ["Ga", 0.0, 0.0, 0.4783], ["Ga", 0.1667, 0.3333, 0.4783], ["Ga", 0.3333, 0.6667, 0.4783], ["Ga", 0.3333, 0.1667, 0.4783], ["Ga", 0.5, 0.5, 0.4783], ["Ga", 0.6667, 0.8333, 0.4783], ["Ga", 0.5, 0.0, 0.4783], ["Ga", 0.6667, 0.3333, 0.4783], ["Ga", 0.8333, 0.6667, 0.4783], ["Ga", 0.8333, 0.1667, 0.4783], ["N", 0.1667, 0.6667, 0.4649], ["N", 0.3333, 1.0, 0.4649], ["N", 0.1667, 0.1667, 0.4649], ["N", 0.3333, 0.5, 0.4649], ["N", 0.5, 0.8333, 0.4649], ["N", 0.5, 0.3333, 0.4649], ["N", 0.6667, 0.6667, 0.4649], ["N", 0.8333, 1.0, 0.4649], ["N", 0.6667, 0.1667, 0.4649], ["N", 0.8333, 0.5, 0.4649], ["N", 0.0, 0.8333, 0.4649], ["N", 1.0, 0.3333, 0.4649], ["Ga", 0.1667, 0.6667, 0.424], ["Ga", 0.3333, 1.0, 0.424], ["Ga", 0.1667, 0.1667, 0.424], ["Ga", 0.3333, 0.5, 0.424], ["Ga", 0.5, 0.8333, 0.424], ["Ga", 0.5, 0.3333, 0.424], ["Ga", 0.6667, 0.6667, 0.424], ["Ga", 0.8333, 1.0, 0.424], ["Ga", 0.6667, 0.1667, 0.424], ["Ga", 0.8333, 0.5, 0.424], ["Ga", 0.0, 0.8333, 0.424], ["Ga", 1.0, 0.3333, 0.424], ["N", 0.0, 0.5, 0.4106], ["N", 0.1667, 0.8333, 0.4106], ["N", 0.0, 0.0, 0.4106], ["N", 0.1667, 0.3333, 0.4106], ["N", 0.3333, 0.6667, 0.4106], ["N", 0.3333, 0.1667, 0.4106], ["N", 0.5, 0.5, 0.4106], ["N", 0.6667, 0.8333, 0.4106], ["N", 0.5, 0.0, 0.4106], ["N", 0.6667, 0.3333, 0.4106], ["N", 0.8333, 0.6667, 0.4106], ["N", 0.8333, 0.1667, 0.4106], ["Ga", 0.0, 0.5, 0.3696], ["Ga", 0.1667, 0.8333, 0.3696], ["Ga", 0.0, 0.0, 0.3696], ["Ga", 0.1667, 0.3333, 0.3696], ["Ga", 0.3333, 0.6667, 0.3696], ["Ga", 0.3333, 0.1667, 0.3696], ["Ga", 0.5, 0.5, 0.3696], ["Ga", 0.6667, 0.8333, 0.3696], ["Ga", 0.5, 0.0, 0.3696], ["Ga", 0.6667, 0.3333, 0.3696], ["Ga", 0.8333, 0.6667, 0.3696], ["Ga", 0.8333, 0.1667, 0.3696], ["N", 0.1667, 0.6667, 0.3562], ["N", 0.3333, 1.0, 0.3562], ["N", 0.1667, 0.1667, 0.3562], ["N", 0.3333, 0.5, 0.3562], ["N", 0.5, 0.8333, 0.3562], ["N", 0.5, 0.3333, 0.3562], ["N", 0.6667, 0.6667, 0.3562], ["N", 0.8333, 1.0, 0.3562], ["N", 0.6667, 0.1667, 0.3562], ["N", 0.8333, 0.5, 0.3562], ["N", 0.0, 0.8333, 0.3562], ["N", 1.0, 0.3333, 0.3562], ["H", 0.3333, 1.0, 0.3349], ["H", 0.1667, 0.1667, 0.3349], ["H", 0.3333, 0.5, 0.3349], ["H", 0.5, 0.8333, 0.3349], ["H", 0.6667, 0.6667, 0.3349], ["H", 0.6667, 0.1667, 0.3349], ["H", 0.8333, 0.5, 0.3349], ["H", 0.0, 0.8333, 0.3349], ["H", 1.0, 0.3333, 0.3349], ["Ga", 0.0256, 0.4984, 0.0019], ["Ga", 0.1717, 0.8299, 0.9998], ["Ga", 0.0006, 0.0039, 0.0007], ["Ga", 0.1686, 0.3486, 0.0004], ["Ga", 0.3181, 0.6465, 0.9997], ["Ga", 0.3367, 0.1731, 0.9994], ["Ga", 0.5046, 0.5012, 0.9997], ["Ga", 0.6672, 0.8343, 0.997], ["Ga", 0.4987, 0.9998, 0.0001], ["Ga", 0.6732, 0.3329, 0.0019], ["Ga", 0.8401, 0.6729, 0.9989], ["Ga", 0.8317, 0.1651, 0.0001], ["N", 0.1715, 0.6713, 0.016], ["N", 0.3329, 0.0032, 0.0127], ["N", 0.1694, 0.1755, 0.012], ["N", 0.3423, 0.4991, 0.0153], ["N", 0.4928, 0.8248, 0.0104], ["N", 0.5063, 0.3355, 0.0132], ["N", 0.6713, 0.6691, 0.0122], ["N", 0.8308, 0.998, 0.0131], ["N", 0.6657, 0.1635, 0.0142], ["N", 0.8477, 0.5031, 0.011], ["N", 0.0066, 0.8376, 0.0127], ["N", 0.9957, 0.3243, 0.0157], ["Ga", 0.1677, 0.6679, 0.0557], ["Ga", 0.3332, 0.0004, 0.0539], ["Ga", 0.1673, 0.1684, 0.0538], ["Ga", 0.3347, 0.5, 0.0552], ["Ga", 0.4989, 0.8314, 0.0531], ["Ga", 0.5002, 0.3337, 0.0543], ["Ga", 0.6671, 0.6674, 0.0535], ["Ga", 0.8325, 0.9995, 0.054], ["Ga", 0.6668, 0.1659, 0.0547], ["Ga", 0.8361, 0.5013, 0.0537], ["Ga", 0.0012, 0.8338, 0.0539], ["Ga", 0.9991, 0.3315, 0.0556], ["N", 0.0, 0.5, 0.0677], ["N", 0.1667, 0.8333, 0.0677], ["N", 0.0, 0.0, 0.0677], ["N", 0.1667, 0.3333, 0.0677], ["N", 0.3333, 0.6667, 0.0677], ["N", 0.3333, 0.1667, 0.0677], ["N", 0.5, 0.5, 0.0677], ["N", 0.6667, 0.8333, 0.0677], ["N", 0.5, 0.0, 0.0677], ["N", 0.6667, 0.3333, 0.0677], ["N", 0.8333, 0.6667, 0.0677], ["N", 0.8333, 0.1667, 0.0677], ["Ga", 0.0, 0.5, 0.1087], ["Ga", 0.1667, 0.8333, 0.1087], ["Ga", 0.0, 0.0, 0.1087], ["Ga", 0.1667, 0.3333, 0.1087], ["Ga", 0.3333, 0.6667, 0.1087], ["Ga", 0.3333, 0.1667, 0.1087], ["Ga", 0.5, 0.5, 0.1087], ["Ga", 0.6667, 0.8333, 0.1087], ["Ga", 0.5, 0.0, 0.1087], ["Ga", 0.6667, 0.3333, 0.1087], ["Ga", 0.8333, 0.6667, 0.1087], ["Ga", 0.8333, 0.1667, 0.1087], ["N", 0.1667, 0.6667, 0.1221], ["N", 0.3333, 1.0, 0.1221], ["N", 0.1667, 0.1667, 0.1221], ["N", 0.3333, 0.5, 0.1221], ["N", 0.5, 0.8333, 0.1221], ["N", 0.5, 0.3333, 0.1221], ["N", 0.6667, 0.6667, 0.1221], ["N", 0.8333, 1.0, 0.1221], ["N", 0.6667, 0.1667, 0.1221], ["N", 0.8333, 0.5, 0.1221], ["N", 0.0, 0.8333, 0.1221], ["N", 1.0, 0.3333, 0.1221], ["Ga", 0.1667, 0.6667, 0.163], ["Ga", 0.3333, 1.0, 0.163], ["Ga", 0.1667, 0.1667, 0.163], ["Ga", 0.3333, 0.5, 0.163], ["Ga", 0.5, 0.8333, 0.163], ["Ga", 0.5, 0.3333, 0.163], ["Ga", 0.6667, 0.6667, 0.163], ["Ga", 0.8333, 1.0, 0.163], ["Ga", 0.6667, 0.1667, 0.163], ["Ga", 0.8333, 0.5, 0.163], ["Ga", 0.0, 0.8333, 0.163], ["Ga", 1.0, 0.3333, 0.163], ["N", 0.0, 0.5, 0.1764], ["N", 0.1667, 0.8333, 0.1764], ["N", 0.0, 0.0, 0.1764], ["N", 0.1667, 0.3333, 0.1764], ["N", 0.3333, 0.6667, 0.1764], ["N", 0.3333, 0.1667, 0.1764], ["N", 0.5, 0.5, 0.1764], ["N", 0.6667, 0.8333, 0.1764], ["N", 0.5, 0.0, 0.1764], ["N", 0.6667, 0.3333, 0.1764], ["N", 0.8333, 0.6667, 0.1764], ["N", 0.8333, 0.1667, 0.1764], ["Ga", 0.0, 0.5, 0.2173], ["Ga", 0.1667, 0.8333, 0.2173], ["Ga", 0.0, 0.0, 0.2173], ["Ga", 0.1667, 0.3333, 0.2173], ["Ga", 0.3333, 0.6667, 0.2173], ["Ga", 0.3333, 0.1667, 0.2173], ["Ga", 0.5, 0.5, 0.2173], ["Ga", 0.6667, 0.8333, 0.2173], ["Ga", 0.5, 0.0, 0.2173], ["Ga", 0.6667, 0.3333, 0.2173], ["Ga", 0.8333, 0.6667, 0.2173], ["Ga", 0.8333, 0.1667, 0.2173], ["N", 0.1667, 0.6667, 0.2307], ["N", 0.3333, 1.0, 0.2307], ["N", 0.1667, 0.1667, 0.2307], ["N", 0.3333, 0.5, 0.2307], ["N", 0.5, 0.8333, 0.2307], ["N", 0.5, 0.3333, 0.2307], ["N", 0.6667, 0.6667, 0.2307], ["N", 0.8333, 1.0, 0.2307], ["N", 0.6667, 0.1667, 0.2307], ["N", 0.8333, 0.5, 0.2307], ["N", 0.0, 0.8333, 0.2307], ["N", 1.0, 0.3333, 0.2307], ["H", 0.3333, 1.0, 0.2521], ["H", 0.1667, 0.1667, 0.2521], ["H", 0.3333, 0.5, 0.2521], ["H", 0.5, 0.8333, 0.2521], ["H", 0.6667, 0.6667, 0.2521], ["H", 0.6667, 0.1667, 0.2521], ["H", 0.8333, 0.5, 0.2521], ["H", 0.0, 0.8333, 0.2521], ["H", 1.0, 0.3333, 0.2521], ["N", 0.8021, 0.166, 0.6668], ["Sc", 0.6622, 0.1633, 0.9383], ["O", 0.6301, 0.8682, 0.6968], ["O", 0.0281, 0.1915, 0.7024], ["Sc", 0.5221, 0.3385, 0.9402], ["O", 0.5195, 0.9867, 0.7368], ["La", 0.8305, 0.1897, 0.8021], ["O", 0.0789, 0.3541, 0.8056], ["O", 0.0139, 0.0453, 0.6247], ["O", 0.9209, 0.266, 0.7541], ["O", 0.5958, 0.2562, 0.8559], ["O", 0.2388, 0.6534, 0.6991], ["La", 0.199, 0.8367, 0.8502], ["O", 0.5837, 0.8192, 0.8531], ["O", 0.3817, 0.3323, 0.8485], ["La", 0.1051, 0.9468, 0.7859], ["La", 0.7722, 0.0985, 0.7168], ["O", 0.9643, 0.5691, 0.6834], ["La", 0.8789, 0.0521, 0.9289], ["La", 0.0571, 0.4374, 0.7121], ["O", 0.6276, 0.1852, 0.7865], ["O", 0.2747, 0.2691, 0.7933], ["O", 0.2495, 0.4086, 0.6773], ["La", 0.6633, 0.6771, 0.929], ["O", 0.4226, 0.9286, 0.8293], ["La", 0.0335, 0.2386, 0.6516], ["O", 0.5332, 0.3501, 0.6653], ["Sc", 0.6051, 0.4305, 0.7035], ["La", 0.6001, 0.964, 0.653], ["O", 0.3413, 0.0391, 0.7753], ["N", 0.1934, 0.0262, 0.8371], ["O", 0.4447, 0.397, 0.9058], ["O", 0.3399, 0.1868, 0.96], ["La", 0.4538, 0.4881, 0.7758], ["O", 0.8447, 0.672, 0.9602], ["La", 0.354, 0.0624, 0.7234], ["O", 0.6356, 0.002, 0.9126], ["O", 0.1675, 0.1398, 0.7441], ["La", 0.9568, 0.3788, 0.8687], ["N", 0.0022, 0.4402, 0.6309], ["O", 0.5686, 0.59, 0.6929], ["O", 0.3598, 0.6667, 0.6282], ["La", 0.9016, 0.8181, 0.644], ["O", 0.5966, 0.7053, 0.7535], ["La", 0.8958, 0.5103, 0.9437], ["O", 0.7249, 0.5014, 0.9163], ["La", 0.7558, 0.3957, 0.7576], ["O", 0.6522, 0.9389, 0.7938], ["Sc", 0.7681, 0.8621, 0.7763], ["Sc", 0.257, 0.2969, 0.7111], ["La", 0.5993, 0.0485, 0.8683], ["O", 0.5059, 0.0152, 0.9616], ["O", 0.1157, 0.8781, 0.7317], ["O", 0.6899, 0.827, 0.6281], ["Sc", 0.0987, 0.242, 0.7677], ["O", 0.1739, 0.4139, 0.8774], ["O", 0.4156, 0.639, 0.9139], ["La", 0.7751, 0.3645, 0.6546], ["O", 0.2327, 0.4303, 0.7442], ["O", 0.7681, 0.5926, 0.7288], ["La", 0.4251, 0.5535, 0.8654], ["O", 0.0665, 0.7237, 0.809], ["O", 0.3939, 0.5853, 0.8163], ["O", 0.1896, 0.8073, 0.9608], ["O", 0.8568, 0.3279, 0.9102], ["O", 0.4168, 0.9917, 0.6759], ["La", 0.1683, 0.6651, 0.6524], ["La", 0.4583, 0.2201, 0.8133], ["O", 0.6322, 0.4532, 0.7947], ["Sc", 0.4831, 0.79, 0.8154], ["O", 0.5296, 0.1981, 0.9137], ["O", 0.2953, 0.9172, 0.8966], ["O", 0.6614, 0.6115, 0.8649], ["Sc", 0.6834, 0.4507, 0.8765], ["O", 0.8757, 0.5452, 0.857], ["La", 0.398, 0.8281, 0.9323], ["O", 0.7901, 0.6003, 0.626], ["La", 0.2609, 0.4081, 0.929], ["O", 0.8331, 0.7663, 0.8059], ["La", 0.8008, 0.8446, 0.8541], ["N", 0.3369, 0.3318, 0.6134], ["O", 0.6816, 0.336, 0.9624], ["La", 0.3578, 0.1207, 0.6489], ["N", 0.5724, 0.1634, 0.6201], ["Sc", 0.7222, 0.7537, 0.7157], ["O", 0.4469, 0.3299, 0.7297], ["O", 0.6762, 0.8467, 0.9583], ["La", 0.3455, 0.1737, 0.8839], ["La", 0.1481, 0.2298, 0.8348], ["O", 0.148, 0.8473, 0.6288], ["O", 0.003, 0.0085, 0.962], ["La", 0.4286, 0.7473, 0.7262], ["Sc", 0.4863, 0.9827, 0.7773], ["O", 0.8395, 0.1451, 0.8526], ["O", 0.9719, 0.0695, 0.7955], ["N", 0.1693, 0.4957, 0.9718], ["N", 0.8531, 0.9396, 0.7391], ["Sc", 0.8464, 0.5872, 0.8162], ["O", 0.3654, 0.7647, 0.7767], ["O", 0.1521, 0.157, 0.9102], ["O", 0.8328, 0.1838, 0.9615], ["O", 0.4901, 0.4901, 0.9605], ["La", 0.4538, 0.5259, 0.6511], ["La", 0.165, 0.9819, 0.9387], ["Sc", 0.0302, 0.0034, 0.7156], ["O", 0.0059, 0.5638, 0.7445], ["O", 0.8391, 0.8655, 0.9006], ["O", 0.2304, 0.1205, 0.6897], ["Sc", 0.9704, 0.6877, 0.7161], ["La", 0.1277, 0.5689, 0.7856], ["O", 0.8862, 0.4443, 0.7999], ["O", 0.7126, 0.3173, 0.7106], ["O", 0.9079, 0.8184, 0.692]]}, "structure_after_r2scan": {"lattice_angstrom": [[9.567, 5.524, 0.0], [-9.567, 5.524, 0.0], [0.0, 0.0, 47.801]], "sites_fractional": [["Ga", 0.9986, 0.4863, 0.5928], ["Ga", 0.1596, 0.8371, 0.5896], ["Ga", 0.001, 0.0058, 0.5867], ["Ga", 0.1889, 0.3354, 0.5868], ["Ga", 0.3361, 0.6742, 0.5893], ["Ga", 0.3338, 0.1858, 0.5848], ["Ga", 0.4835, 0.481, 0.5853], ["Ga", 0.6633, 0.8283, 0.5899], ["Ga", 0.5061, 0.0237, 0.5882], ["Ga", 0.6547, 0.3089, 0.5879], ["Ga", 0.8188, 0.643, 0.5878], ["Ga", 0.8372, 0.1654, 0.5791], ["N", 0.1626, 0.6673, 0.5769], ["N", 0.3283, 0.0062, 0.5754], ["N", 0.1615, 0.1623, 0.5706], ["N", 0.3347, 0.5118, 0.572], ["N", 0.5021, 0.8449, 0.5764], ["N", 0.5081, 0.3326, 0.5708], ["N", 0.6565, 0.6571, 0.5752], ["N", 0.829, 0.9932, 0.5735], ["N", 0.6737, 0.164, 0.5694], ["N", 0.8298, 0.4823, 0.5753], ["N", 0.9875, 0.8265, 0.5756], ["N", 0.0113, 0.3301, 0.5746], ["Ga", 0.166, 0.6665, 0.5348], ["Ga", 0.3321, 0.0003, 0.5336], ["Ga", 0.1657, 0.1661, 0.5312], ["Ga", 0.3336, 0.5024, 0.5321], ["Ga", 0.5006, 0.8354, 0.5343], ["Ga", 0.5018, 0.3337, 0.5312], ["Ga", 0.6653, 0.6653, 0.5336], ["Ga", 0.8325, 0.9971, 0.5322], ["Ga", 0.666, 0.1667, 0.5303], ["Ga", 0.833, 0.4964, 0.5341], ["Ga", 0.9984, 0.8319, 0.5339], ["Ga", 0.004, 0.3359, 0.5328], ["N", 0.0, 0.5, 0.5192], ["N", 0.1667, 0.8333, 0.5192], ["N", 0.0, 0.0, 0.5192], ["N", 0.1667, 0.3333, 0.5192], ["N", 0.3333, 0.6667, 0.5192], ["N", 0.3333, 0.1667, 0.5192], ["N", 0.5, 0.5, 0.5192], ["N", 0.6667, 0.8333, 0.5192], ["N", 0.5, 0.0, 0.5192], ["N", 0.6667, 0.3333, 0.5192], ["N", 0.8333, 0.6667, 0.5192], ["N", 0.8333, 0.1667, 0.5192], ["Ga", 0.0, 0.5, 0.4783], ["Ga", 0.1667, 0.8333, 0.4783], ["Ga", 0.0, 0.0, 0.4783], ["Ga", 0.1667, 0.3333, 0.4783], ["Ga", 0.3333, 0.6667, 0.4783], ["Ga", 0.3333, 0.1667, 0.4783], ["Ga", 0.5, 0.5, 0.4783], ["Ga", 0.6667, 0.8333, 0.4783], ["Ga", 0.5, 0.0, 0.4783], ["Ga", 0.6667, 0.3333, 0.4783], ["Ga", 0.8333, 0.6667, 0.4783], ["Ga", 0.8333, 0.1667, 0.4783], ["N", 0.1667, 0.6667, 0.4649], ["N", 0.3333, 1.0, 0.4649], ["N", 0.1667, 0.1667, 0.4649], ["N", 0.3333, 0.5, 0.4649], ["N", 0.5, 0.8333, 0.4649], ["N", 0.5, 0.3333, 0.4649], ["N", 0.6667, 0.6667, 0.4649], ["N", 0.8333, 1.0, 0.4649], ["N", 0.6667, 0.1667, 0.4649], ["N", 0.8333, 0.5, 0.4649], ["N", 0.0, 0.8333, 0.4649], ["N", 1.0, 0.3333, 0.4649], ["Ga", 0.1667, 0.6667, 0.424], ["Ga", 0.3333, 1.0, 0.424], ["Ga", 0.1667, 0.1667, 0.424], ["Ga", 0.3333, 0.5, 0.424], ["Ga", 0.5, 0.8333, 0.424], ["Ga", 0.5, 0.3333, 0.424], ["Ga", 0.6667, 0.6667, 0.424], ["Ga", 0.8333, 1.0, 0.424], ["Ga", 0.6667, 0.1667, 0.424], ["Ga", 0.8333, 0.5, 0.424], ["Ga", 0.0, 0.8333, 0.424], ["Ga", 1.0, 0.3333, 0.424], ["N", 0.0, 0.5, 0.4106], ["N", 0.1667, 0.8333, 0.4106], ["N", 0.0, 0.0, 0.4106], ["N", 0.1667, 0.3333, 0.4106], ["N", 0.3333, 0.6667, 0.4106], ["N", 0.3333, 0.1667, 0.4106], ["N", 0.5, 0.5, 0.4106], ["N", 0.6667, 0.8333, 0.4106], ["N", 0.5, 0.0, 0.4106], ["N", 0.6667, 0.3333, 0.4106], ["N", 0.8333, 0.6667, 0.4106], ["N", 0.8333, 0.1667, 0.4106], ["Ga", 0.0, 0.5, 0.3696], ["Ga", 0.1667, 0.8333, 0.3696], ["Ga", 0.0, 0.0, 0.3696], ["Ga", 0.1667, 0.3333, 0.3696], ["Ga", 0.3333, 0.6667, 0.3696], ["Ga", 0.3333, 0.1667, 0.3696], ["Ga", 0.5, 0.5, 0.3696], ["Ga", 0.6667, 0.8333, 0.3696], ["Ga", 0.5, 0.0, 0.3696], ["Ga", 0.6667, 0.3333, 0.3696], ["Ga", 0.8333, 0.6667, 0.3696], ["Ga", 0.8333, 0.1667, 0.3696], ["N", 0.1667, 0.6667, 0.3562], ["N", 0.3333, 1.0, 0.3562], ["N", 0.1667, 0.1667, 0.3562], ["N", 0.3333, 0.5, 0.3562], ["N", 0.5, 0.8333, 0.3562], ["N", 0.5, 0.3333, 0.3562], ["N", 0.6667, 0.6667, 0.3562], ["N", 0.8333, 1.0, 0.3562], ["N", 0.6667, 0.1667, 0.3562], ["N", 0.8333, 0.5, 0.3562], ["N", 0.0, 0.8333, 0.3562], ["N", 1.0, 0.3333, 0.3562], ["H", 0.3333, 1.0, 0.3349], ["H", 0.1667, 0.1667, 0.3349], ["H", 0.3333, 0.5, 0.3349], ["H", 0.5, 0.8333, 0.3349], ["H", 0.6667, 0.6667, 0.3349], ["H", 0.6667, 0.1667, 0.3349], ["H", 0.8333, 0.5, 0.3349], ["H", 0.0, 0.8333, 0.3349], ["H", 1.0, 0.3333, 0.3349], ["Ga", 0.0246, 0.4991, 0.0015], ["Ga", 0.1705, 0.8314, 0.9996], ["Ga", 0.9986, 0.0055, 0.0006], ["Ga", 0.1675, 0.3493, 0.0006], ["Ga", 0.317, 0.6474, 0.9996], ["Ga", 0.3356, 0.1736, 0.9992], ["Ga", 0.5035, 0.5027, 0.9996], ["Ga", 0.6661, 0.8357, 0.9971], ["Ga", 0.498, 0.0009, 0.0001], ["Ga", 0.6717, 0.3341, 0.0016], ["Ga", 0.8392, 0.6748, 0.9987], ["Ga", 0.8303, 0.1662, 0.0], ["N", 0.1704, 0.6724, 0.0158], ["N", 0.3321, 0.0041, 0.0128], ["N", 0.1687, 0.1763, 0.0121], ["N", 0.3411, 0.5001, 0.0153], ["N", 0.4922, 0.8262, 0.0108], ["N", 0.5051, 0.3365, 0.0132], ["N", 0.6706, 0.6702, 0.0123], ["N", 0.8295, 0.9994, 0.0133], ["N", 0.665, 0.1653, 0.0142], ["N", 0.8469, 0.5045, 0.0108], ["N", 0.0057, 0.8395, 0.0127], ["N", 0.9949, 0.3253, 0.0157], ["Ga", 0.1676, 0.6681, 0.0555], ["Ga", 0.333, 0.0005, 0.0538], ["Ga", 0.1672, 0.1686, 0.0536], ["Ga", 0.3347, 0.5002, 0.0551], ["Ga", 0.4987, 0.8314, 0.0529], ["Ga", 0.5001, 0.3338, 0.0541], ["Ga", 0.6671, 0.6676, 0.0534], ["Ga", 0.8323, 0.9997, 0.0539], ["Ga", 0.6667, 0.1662, 0.0546], ["Ga", 0.8362, 0.5015, 0.0534], ["Ga", 0.0011, 0.834, 0.0537], ["Ga", 0.999, 0.3316, 0.0555], ["N", 0.0, 0.5, 0.0677], ["N", 0.1667, 0.8333, 0.0677], ["N", 0.0, 0.0, 0.0677], ["N", 0.1667, 0.3333, 0.0677], ["N", 0.3333, 0.6667, 0.0677], ["N", 0.3333, 0.1667, 0.0677], ["N", 0.5, 0.5, 0.0677], ["N", 0.6667, 0.8333, 0.0677], ["N", 0.5, 0.0, 0.0677], ["N", 0.6667, 0.3333, 0.0677], ["N", 0.8333, 0.6667, 0.0677], ["N", 0.8333, 0.1667, 0.0677], ["Ga", 0.0, 0.5, 0.1087], ["Ga", 0.1667, 0.8333, 0.1087], ["Ga", 0.0, 0.0, 0.1087], ["Ga", 0.1667, 0.3333, 0.1087], ["Ga", 0.3333, 0.6667, 0.1087], ["Ga", 0.3333, 0.1667, 0.1087], ["Ga", 0.5, 0.5, 0.1087], ["Ga", 0.6667, 0.8333, 0.1087], ["Ga", 0.5, 0.0, 0.1087], ["Ga", 0.6667, 0.3333, 0.1087], ["Ga", 0.8333, 0.6667, 0.1087], ["Ga", 0.8333, 0.1667, 0.1087], ["N", 0.1667, 0.6667, 0.1221], ["N", 0.3333, 1.0, 0.1221], ["N", 0.1667, 0.1667, 0.1221], ["N", 0.3333, 0.5, 0.1221], ["N", 0.5, 0.8333, 0.1221], ["N", 0.5, 0.3333, 0.1221], ["N", 0.6667, 0.6667, 0.1221], ["N", 0.8333, 1.0, 0.1221], ["N", 0.6667, 0.1667, 0.1221], ["N", 0.8333, 0.5, 0.1221], ["N", 0.0, 0.8333, 0.1221], ["N", 1.0, 0.3333, 0.1221], ["Ga", 0.1667, 0.6667, 0.163], ["Ga", 0.3333, 1.0, 0.163], ["Ga", 0.1667, 0.1667, 0.163], ["Ga", 0.3333, 0.5, 0.163], ["Ga", 0.5, 0.8333, 0.163], ["Ga", 0.5, 0.3333, 0.163], ["Ga", 0.6667, 0.6667, 0.163], ["Ga", 0.8333, 1.0, 0.163], ["Ga", 0.6667, 0.1667, 0.163], ["Ga", 0.8333, 0.5, 0.163], ["Ga", 0.0, 0.8333, 0.163], ["Ga", 1.0, 0.3333, 0.163], ["N", 0.0, 0.5, 0.1764], ["N", 0.1667, 0.8333, 0.1764], ["N", 0.0, 0.0, 0.1764], ["N", 0.1667, 0.3333, 0.1764], ["N", 0.3333, 0.6667, 0.1764], ["N", 0.3333, 0.1667, 0.1764], ["N", 0.5, 0.5, 0.1764], ["N", 0.6667, 0.8333, 0.1764], ["N", 0.5, 0.0, 0.1764], ["N", 0.6667, 0.3333, 0.1764], ["N", 0.8333, 0.6667, 0.1764], ["N", 0.8333, 0.1667, 0.1764], ["Ga", 0.0, 0.5, 0.2173], ["Ga", 0.1667, 0.8333, 0.2173], ["Ga", 0.0, 0.0, 0.2173], ["Ga", 0.1667, 0.3333, 0.2173], ["Ga", 0.3333, 0.6667, 0.2173], ["Ga", 0.3333, 0.1667, 0.2173], ["Ga", 0.5, 0.5, 0.2173], ["Ga", 0.6667, 0.8333, 0.2173], ["Ga", 0.5, 0.0, 0.2173], ["Ga", 0.6667, 0.3333, 0.2173], ["Ga", 0.8333, 0.6667, 0.2173], ["Ga", 0.8333, 0.1667, 0.2173], ["N", 0.1667, 0.6667, 0.2307], ["N", 0.3333, 1.0, 0.2307], ["N", 0.1667, 0.1667, 0.2307], ["N", 0.3333, 0.5, 0.2307], ["N", 0.5, 0.8333, 0.2307], ["N", 0.5, 0.3333, 0.2307], ["N", 0.6667, 0.6667, 0.2307], ["N", 0.8333, 1.0, 0.2307], ["N", 0.6667, 0.1667, 0.2307], ["N", 0.8333, 0.5, 0.2307], ["N", 0.0, 0.8333, 0.2307], ["N", 1.0, 0.3333, 0.2307], ["H", 0.3333, 1.0, 0.2521], ["H", 0.1667, 0.1667, 0.2521], ["H", 0.3333, 0.5, 0.2521], ["H", 0.5, 0.8333, 0.2521], ["H", 0.6667, 0.6667, 0.2521], ["H", 0.6667, 0.1667, 0.2521], ["H", 0.8333, 0.5, 0.2521], ["H", 0.0, 0.8333, 0.2521], ["H", 1.0, 0.3333, 0.2521], ["N", 0.79, 0.1712, 0.667], ["Sc", 0.6589, 0.1681, 0.9382], ["O", 0.6151, 0.8763, 0.6972], ["O", 0.0143, 0.2016, 0.7034], ["Sc", 0.5174, 0.3427, 0.9401], ["O", 0.5044, 0.996, 0.7371], ["La", 0.8163, 0.2003, 0.8023], ["O", 0.0657, 0.3643, 0.8068], ["O", 0.012, 0.0491, 0.6247], ["O", 0.9092, 0.2786, 0.7549], ["O", 0.5844, 0.2667, 0.8558], ["O", 0.2271, 0.6605, 0.6987], ["La", 0.1836, 0.8461, 0.8495], ["O", 0.5673, 0.8288, 0.8536], ["O", 0.3699, 0.3424, 0.8491], ["La", 0.0895, 0.9567, 0.7848], ["La", 0.7555, 0.1086, 0.7172], ["O", 0.9529, 0.5832, 0.6826], ["La", 0.8821, 0.0653, 0.928], ["La", 0.0416, 0.4458, 0.7121], ["O", 0.6138, 0.1951, 0.786], ["O", 0.2599, 0.2779, 0.7935], ["O", 0.2343, 0.4128, 0.6769], ["La", 0.6587, 0.6853, 0.9284], ["O", 0.4128, 0.9453, 0.8293], ["La", 0.0214, 0.239, 0.6523], ["O", 0.5275, 0.3615, 0.6653], ["Sc", 0.5923, 0.4395, 0.7038], ["La", 0.5868, 0.9688, 0.6535], ["O", 0.3259, 0.0473, 0.7756], ["N", 0.1779, 0.0353, 0.8382], ["O", 0.4414, 0.404, 0.9058], ["O", 0.3368, 0.1865, 0.9601], ["La", 0.4392, 0.5013, 0.7767], ["O", 0.8435, 0.6782, 0.9601], ["La", 0.3381, 0.0702, 0.7236], ["O", 0.6316, 0.0087, 0.9122], ["O", 0.1526, 0.1494, 0.7442], ["La", 0.9481, 0.39, 0.8682], ["N", 0.9979, 0.443, 0.6312], ["O", 0.5461, 0.5937, 0.6944], ["O", 0.3564, 0.6783, 0.6283], ["La", 0.8949, 0.8215, 0.6446], ["O", 0.5842, 0.7168, 0.7542], ["La", 0.8915, 0.5166, 0.9429], ["O", 0.7165, 0.5043, 0.9165], ["La", 0.7414, 0.4057, 0.7578], ["O", 0.6384, 0.9492, 0.7946], ["Sc", 0.7541, 0.8731, 0.777], ["Sc", 0.2442, 0.3059, 0.7115], ["La", 0.591, 0.0606, 0.8684], ["O", 0.5052, 0.0187, 0.962], ["O", 0.0991, 0.8876, 0.7321], ["O", 0.6849, 0.8314, 0.6283], ["Sc", 0.085, 0.2523, 0.7681], ["O", 0.1649, 0.4296, 0.879], ["O", 0.4111, 0.6485, 0.9144], ["La", 0.7655, 0.3711, 0.6553], ["O", 0.2195, 0.4404, 0.7444], ["O", 0.7529, 0.6015, 0.7286], ["La", 0.4164, 0.5654, 0.8652], ["O", 0.0495, 0.7333, 0.8087], ["O", 0.3813, 0.5973, 0.8169], ["O", 0.1841, 0.8102, 0.9608], ["O", 0.8487, 0.3298, 0.9103], ["O", 0.4052, 0.9992, 0.676], ["La", 0.1599, 0.6713, 0.6523], ["La", 0.446, 0.2293, 0.8133], ["O", 0.6177, 0.4642, 0.795], ["Sc", 0.4683, 0.8025, 0.8158], ["O", 0.5222, 0.1992, 0.9135], ["O", 0.2772, 0.9176, 0.897], ["O", 0.6528, 0.6249, 0.8665], ["Sc", 0.6703, 0.4598, 0.8765], ["O", 0.8625, 0.5527, 0.8572], ["La", 0.394, 0.8378, 0.9311], ["O", 0.7942, 0.6064, 0.6258], ["La", 0.2552, 0.4166, 0.9287], ["O", 0.8182, 0.7778, 0.8072], ["La", 0.7896, 0.8601, 0.8539], ["N", 0.3355, 0.3335, 0.6136], ["O", 0.6764, 0.3392, 0.9624], ["La", 0.3479, 0.1301, 0.6493], ["N", 0.5654, 0.1647, 0.6198], ["Sc", 0.7061, 0.7621, 0.7162], ["O", 0.4322, 0.3325, 0.7292], ["O", 0.6723, 0.8483, 0.9588], ["La", 0.3367, 0.1819, 0.8841], ["La", 0.1348, 0.2374, 0.8351], ["O", 0.1474, 0.8554, 0.6283], ["O", 0.999, 0.0158, 0.9622], ["La", 0.414, 0.7555, 0.7266], ["Sc", 0.4712, 0.9916, 0.7776], ["O", 0.8307, 0.1534, 0.853], ["O", 0.9566, 0.079, 0.7951], ["N", 0.1672, 0.4969, 0.972], ["N", 0.8388, 0.9481, 0.7395], ["Sc", 0.8322, 0.5972, 0.8166], ["O", 0.3505, 0.7733, 0.7774], ["O", 0.144, 0.1674, 0.9112], ["O", 0.8287, 0.187, 0.9618], ["O", 0.4882, 0.4937, 0.9608], ["La", 0.4398, 0.5309, 0.6518], ["La", 0.1563, 0.9835, 0.9386], ["Sc", 0.0135, 0.013, 0.7157], ["O", 0.9906, 0.5739, 0.7442], ["O", 0.8396, 0.8772, 0.9007], ["O", 0.2151, 0.1299, 0.6891], ["Sc", 0.9552, 0.6969, 0.7159], ["La", 0.1109, 0.5767, 0.7855], ["O", 0.8711, 0.4536, 0.8004], ["O", 0.7057, 0.3297, 0.7103], ["O", 0.8916, 0.8276, 0.6922]]}, "definitions": "The barrier for holes is the channel's valence edge less the insulator's, and that for electrons is the insulator's conduction edge less the channel's. By our own rule, the glass's valence edge passes over one filled level for every 20 anions, which in oxides usually puts it 0.2 to 0.7 eV under the highest, and with nitrogen can put it further. Its conduction edge passes over up to as many empty levels that are spread over fewer than ten atoms.", "run_times": ["r²SCAN and HSE06 on the channel's crystal (4 atoms): 11 s on 16 vCPUs (Intel Xeon).", "melt, quench and vibrations of the glass with PET-MAD, 6 runs (97 atoms): 1,941 to 2,314 s each on 4 vCPUs (AMD EPYC).", "r²SCAN relaxation of the glass in the DFT code, 6 runs (97 atoms): 365 to 1,195 s each on 16 vCPUs (Intel Xeon).", "levels of the glass in the DFT code, once with HSE06 and twice with dielectric-dependent PBE0, 6 runs (97 atoms): 465 to 896 s each on 16 vCPUs (Intel Xeon).", "melt and quench of the insulator on the channel with PET-MAD, 10 runs (281 atoms): 488 to 1,452 s each on 16 vCPUs (AMD EPYC, Intel Xeon).", "r²SCAN relaxation of the stack in the DFT code, 10 runs (371 atoms): 765 to 2,161 s each on 16 vCPUs (Intel Xeon)."]}